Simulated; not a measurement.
{"formula": "Hf4InAlN2", "space_group": "P-6m2", "property": "orbital make-up of the electronic states", "method": {"name": "r²SCAN, with Löwdin's projections of the states", "program": "our DFT code", "known_error": "In our tests on 61 crystals, our DFT code and VASP agreed within 0.05 eV on a centre and 1 point on a share nine times in ten, but another choice of orbitals often changes a share by 10 to 60% of itself, and typically moves a centre by 0.1 eV, or by 0.3 for an early metal's d and 0.7 for a metal's p."}, "notes": ["Our DFT code projects the states on free atoms' orbitals, made orthogonal by Löwdin's method, and our own script averages over energy, so counts and shares are approximate.", "A shell's centre is the mean energy of the middle 80% of its filled states, over all its element's atoms, and its marks are the means around their 10% and 90% points. Its count includes its share of the bonds, so a formally empty shell has one too.", "What a shell has below the lowest energy that is counted, as in the 2s bands of N, O and F, is left out, so its count can be short.", "Energies are from the Fermi level, and states are counted down to −12 eV, or −17 for In 5s. A shell may have gaps between its marks, so its centre is a mean and needn't be a level. Weight in a distant band can pull a mark far out, and the centre too.", "Densities of states are of both spins, and are converged to about 5%, except beside narrow peaks and in dips. Those at the Fermi level are averaged over about 0.1 eV, so beside a steep edge they take in its tail.", "The rest of the states lies in shells that aren't named, such as most elements' outer s, or in no orbital, as between the atoms. Most metals' empty p shells aren't projected on, so their neighbours' counts and shares take in part of that weight.", "These states are calculated without spin–orbit coupling, which would split Hf 5d and In 5p."], "structure": {"cell": {"a": 3.211, "c": 14.502}, "sites": [["Hf", "2g", 0, 0, 0.3436], ["Hf", "2h", "1/3", "2/3", 0.1695], ["In", "1a", 0, 0, 0], ["Al", "1d", "1/3", "2/3", 0.5], ["N", "2i", "2/3", "1/3", 0.2559]], "relaxed_in": "r²SCAN", "starting_structure": "a calculated one from the Open Quantum Materials Database"}, "values": {"filled_shells": {"Hf 5d": {"electrons_per_atom": 2.8, "centre_eV": -3.04, "lower_mark_eV": -6.6, "upper_mark_eV": -0.6}, "In 5s": {"electrons_per_atom": 1.1, "centre_eV": -6.0, "lower_mark_eV": -9.0, "upper_mark_eV": -2.6}, "In 5p": {"electrons_per_atom": 2.2, "centre_eV": -3.23, "lower_mark_eV": -7.3, "upper_mark_eV": -1.3}, "Al 3p": {"electrons_per_atom": 2.2, "centre_eV": -2.84, "lower_mark_eV": -6.5, "upper_mark_eV": -1.2}, "N 2p": {"electrons_per_atom": 4.0, "centre_eV": -5.9, "lower_mark_eV": -7.2, "upper_mark_eV": -4.6}}, "states_at_the_fermi_level_per_eV_per_atom": 0.31, "mean_states_per_eV_per_atom_in_ranges_from_the_fermi_level": {"−1.5 to 0 eV": 0.35, "−0.3 to 0 eV": 0.29, "0 to 0.3 eV": 0.35, "0 to 1.5 eV": 0.41}, "shares_at_the_fermi_level_percent": {"Hf 5d": 77, "Al 3p": 6, "In 5p": 6, "N 2p": 5, "the rest": 6}, "states_at_the_fermi_level_per_eV_per_atom_of_its_element": {"Hf 5d": 0.48, "In 5s": 0.01, "In 5p": 0.14, "Al 3p": 0.16, "N 2p": 0.058}}, "ground_state": {"method": "r²SCAN", "program": "our DFT code", "energy_above_hull_meV_per_atom": 19, "magnetic_order": "none"}, "notes_on_the_results": {"notes": ["Within 1.5 eV of the Fermi level the density of states, per eV and atom and averaged over about 0.1 eV, is highest (0.61) at the lower end of that range. Within 1.5 eV of the Fermi level it is lowest (0.27) at −0.70 eV."]}, "run_times": {"this_property": ["Our DFT code, r²SCAN single point with density of states (8 atoms, 507 k-points, 2,880-point k-mesh for the density of states): 82 s on 4 vCPUs (AMD EPYC)."]}}